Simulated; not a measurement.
{"formula": "Zr4RhZn3", "space_group": "P4/mmm", "property": "orbital make-up of the electronic states", "method": {"name": "r²SCAN, with Löwdin's projections of the states", "program": "our DFT code", "known_error": "In our tests on 61 crystals, our DFT code and VASP agreed within 0.05 eV on a centre and 1 point on a share nine times in ten, but another choice of orbitals often changes a share by 10 to 60% of itself, and typically moves a centre by 0.1 eV, or by 0.3 for an early metal's d and 0.7 for a metal's p."}, "notes": ["Our DFT code projects the states on free atoms' orbitals, made orthogonal by Löwdin's method, and our own script averages over energy, so counts and shares are approximate.", "A shell's centre is the mean energy of the middle 80% of its filled states, over all its element's atoms, and its marks are the means around their 10% and 90% points. Its count includes its share of the bonds, so a formally empty shell has one too.", "In our tests against measurement (in arXiv:1505.05245 and arXiv:2007.11150), r²SCAN put the d states of Zn and Cd 1.6 to 3.2 eV too high.", "Energies are from the Fermi level, and states are counted down to −12 eV, or −17 for Zr 4d and Zn 3d. A shell may have gaps between its marks, so its centre is a mean and needn't be a level. Weight in a distant band can pull a mark far out, and the centre too.", "Densities of states are of both spins, and are converged to about 5%, except beside narrow peaks and in dips. Those at the Fermi level are averaged over about 0.1 eV, so beside a steep edge they take in its tail.", "The rest of the states lies in shells that aren't named, such as most elements' outer s, or in no orbital, as between the atoms. Most metals' empty p shells aren't projected on, so their neighbours' counts and shares take in part of that weight."], "structure": {"cell": {"a": 3.336, "c": 13.059}, "sites": [["Zr", "2g", 0, 0, 0.121], ["Zr", "2g", 0, 0, 0.3738], ["Rh", "1c", 0.5, 0.5, 0], ["Zn", "1d", 0.5, 0.5, 0.5], ["Zn", "2h", 0.5, 0.5, 0.2477]], "relaxed_in": "r²SCAN", "starting_structure": "a calculated one from the Alexandria database"}, "values": {"filled_shells": {"Zr 4d": {"electrons_per_atom": 3.4, "centre_eV": -2.07, "lower_mark_eV": -5.0, "upper_mark_eV": -0.5}, "Rh 4d": {"electrons_per_atom": 8.3, "centre_eV": -3.18, "lower_mark_eV": -4.3, "upper_mark_eV": -1.5}, "Zn 3d": {"electrons_per_atom": 9.9, "centre_eV": -7.4, "lower_mark_eV": -7.6, "upper_mark_eV": -7.2}}, "states_at_the_fermi_level_per_eV_per_atom": 0.47, "mean_states_per_eV_per_atom_in_ranges_from_the_fermi_level": {"−1.5 to 0 eV": 0.7, "−0.3 to 0 eV": 0.46, "0 to 0.3 eV": 0.58, "0 to 1.5 eV": 0.85}, "shares_at_the_fermi_level_percent": {"Zr 4d": 68, "Rh 4d": 14, "Zn 3d": 1, "the rest": 17}, "states_at_the_fermi_level_per_eV_per_atom_of_its_element": {"Zr 4d": 0.64, "Rh 4d": 0.51, "Zn 3d": 0.009}}, "ground_state": {"method": "r²SCAN", "program": "our DFT code", "energy_above_hull_meV_per_atom": 24, "magnetic_order": "none"}, "notes_on_the_results": {"notes": ["Within 1.5 eV of the Fermi level the density of states, per eV and atom and averaged over about 0.1 eV, is highest (1.13) at +0.85 eV. Within 1.5 eV of the Fermi level it is lowest (0.44) at −0.10 eV."]}, "run_times": {"this_property": ["Our DFT code, r²SCAN single point with density of states (8 atoms, 363 k-points, 2,000-point k-mesh for the density of states): 13 s on 16 vCPUs (AMD EPYC)."]}}